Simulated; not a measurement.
{"formula": "Rb4LaAc3S8", "space_group": "R-3m", "property": "effective masses", "method": {"name": "r²SCAN+rVV10 without spin–orbit coupling or phonons, as the bare bands' conductivity masses, averaged over each edge's carriers at 300 K", "program": "The DFT code and BoltzTraP2 26.3.1", "known_error": "In our tests against HSE06 with spin–orbit coupling, r²SCAN's mean masses were 8% off for the electrons of 12 semiconductors and 13% off for the holes of nine, which were mostly too light."}, "notes": ["A carrier's mass is the harmonic mean over directions.", "The distance to the next band is the least at one k-point, among the states within 0.1 eV of the edge.", "Spin–orbit coupling on its heavy atoms can change the masses markedly.", "Spin–orbit coupling splits a degenerate valence top, and can make the holes' density-of-states mass lighter.", "The calculated cell is nearly 4 copies of a smaller one. That folds the bands, so the next band can be the same one, brought from another wavevector.", "The remaining notes are on the crystal's structure and ground state.", "The gap in r²SCAN+rVV10 is typically 20 to 30% too narrow, by our tests."], "values": {"electron_mass_mₑ": 0.69, "electron_masses_by_direction_mₑ": {"in the ab plane": 0.68, "along c": 0.72}, "electron_density_of_states_mass_mₑ": 0.98, "effective_density_of_conduction_states_at_300_K_per_cm3": 2.4e+19, "distance_to_the_next_conduction_band_eV": 0.02, "hole_mass_mₑ": 2.5, "hole_masses_by_direction_mₑ": {"in the ab plane": 2.0, "along c": 5.1}, "hole_density_of_states_mass_mₑ": 5.5, "effective_density_of_valence_states_at_300_K_per_cm3": 3.3e+20, "distance_to_the_next_valence_band_eV": 0.0}, "structure": {"cell": {"a": 8.803, "c": 22.858}, "sites": [["Rb", "3a", 0, 0, 0], ["Rb", "9e", 0.5, 0, 0], ["La", "3b", 0, 0, 0.5], ["Ac", "9d", 0.5, 0, 0.5], ["S", "6c", 0, 0, 0.236], ["S", "18h", 0.1634, 0.8366, 0.5681]], "relaxed_in": "r²SCAN+rVV10", "starting_structure": "a calculated one from the Alexandria database"}, "ground_state": {"method": "r²SCAN+rVV10", "program": "dft", "energy_above_hull_meV_per_atom": 3, "magnetic_order": "none"}, "notes_on_the_results": {"notes": ["Two bands meet at the valence top, to within 5 meV."]}, "run_times": {"this_property": ["r²SCAN+rVV10 single point with band energies, 6 runs (16 atoms, 25 k-points): from 21 s (bands at 50 k-points) to 1.7 min (bands at 320 k-points) on 16 vCPUs (Intel Xeon), summing to 5.9 min.", "BoltzTraP2, band interpolation and Boltzmann transport (16 atoms, 12 bands, 415 irreducible k-points): 13 s on 4 vCPUs (AMD EPYC).", "Together these used 95 vCPU-minutes."]}}